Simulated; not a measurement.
{"formula": "LiTiO(PO4)", "space_group": "Pnma", "property": "lattice thermal conductivity", "of": {"temperature_K": 600}, "method": {"name": "the phonons' Boltzmann equation with three-phonon, four-phonon and isotope scattering, and wave-like tunnelling between branches, on forces from r²SCAN", "program": "The DFT code, phono3py 4.13 and FourPhonon 1.3, with our own scripts for the force constants", "known_error": "In our tests near 300 K, some in PBEsol, crystals that were too anharmonic for this method or had imaginary modes came out at 0.3 to 4 times the measured value."}, "notes": ["An element's sites are numbered in the order in which the structure lists them.", "Wavevectors q are in the reciprocal axes of the conventional cell.", "The remaining notes are on the crystal's structure and ground state.", "In a wide-gap oxide of Ti, V, Nb, Ta, Mo or W, the gap in r²SCAN is typically 0 to 15% below the measured edge of absorption, by our tests."], "caution": "Some of these results are doubtful; see the notes after them.", "values": {"conductivity_W_per_m_K": null}, "structure": {"cell": {"a": 7.377, "b": 6.385, "c": 7.244}, "sites": [["Li", "4a", 0, 0, 0], ["Ti", "4c", 0.1654, 0.25, 0.2796], ["P", "4c", 0.374, 0.25, 0.8714], ["O", "4c", 0.0489, 0.25, 0.5141], ["O", "4c", 0.206, 0.25, 0.9984], ["O", "4c", 0.3889, 0.25, 0.3456], ["O", "8d", 0.1282, 0.5563, 0.2464]], "relaxed_in": "r²SCAN", "starting_structure": "a measured one from the Crystallography Open Database"}, "ground_state": {"method": "r²SCAN", "program": "dft", "energy_above_hull_meV_per_atom": 0, "magnetic_order": "none"}, "notes_on_the_results": {"notes": ["The conductivity isn't settled, since at 600 K the calculated widths of its phonons are on average 9.0% of their frequencies, and we trust this perturbation theory only up to 8%. Without four-phonon scattering, whose calculated rates are unsure once they are so high, the mean width would be 4.6%. The fitted force constants give no imaginary phonon.", "The solution itself came to 2.22 W/(m K), as a mean over directions. That and the figures below may be far off, and count as no values. In our tests, crystals that were too anharmonic mostly came out at 0.4 to 0.9 times their measured conductivities, but CuI at 4 times. The force constants were fitted to the forces in 46 randomly displaced supercells, with Born charges found by perturbation theory with r²SCAN.", "By direction, the solution came to 2.09 W/(m K) along a, 2.61 along b and 1.95 along c.", "The heat capacity is 3.40 MJ/(m³ K). In displacements as large as classical thermal motion's, the cubic forces are 20% of the harmonic ones. The strongest bonds set that figure, which says little of a loosely held atom. Over all the modes, most of which carry little heat, the phonons' widths are on average 9.0% of their frequencies, and would be 4.6% without four-phonon scattering. Four-phonon collisions make 20% of the scattering of those that carry the heat.", "Half of the heat is carried by phonons below 93 cm⁻¹, and nine tenths below 799, in a spectrum that reaches 1185 and whose widest gap runs from 874 to 980. Half is carried by free paths of over 3.9 nm, in modes that hold 1.0% of the heat capacity. Half is carried by phonons that are faster than 3.9 km/s, and half by those that live longer than 1.1 ps. These medians follow whichever modes still carry the heat, so more scattering can raise them.", "By frequency, in steps of 100 cm⁻¹ from zero, the shares of the heat are 54, 18, 4, 4, 3, 2, 1, 5 and 6%, with 4% above 900. By branch, counted from the lowest at each wavevector, the first 6 carry 18, 23, 18, 2, 2 and 2%, and the other 90 together 35%.", "These are the 8 modes with the largest shares of the heat on this mesh of 175 wavevectors, each with its number of equivalent wavevectors, its frequency, speed and lifetime, and their joint share: branch 3 at q = (0, 1/7, 0), ×2, 70 cm⁻¹, 8.9 km/s, 3.4 ps, 4.2%; branch 3 at q = (1/5, 1/7, 0), ×4, 87 cm⁻¹, 7.4 km/s, 1.7 ps, 3.1%; branch 2 at q = (0, 0, 1/5), ×2, 44 cm⁻¹, 4.6 km/s, 6.5 ps, 2.9%; branch 2 at q = (1/5, 1/7, 1/5), ×8, 73 cm⁻¹, 4.7 km/s, 2.0 ps, 2.7%; branch 3 at q = (0, 1/7, 1/5), ×4, 94 cm⁻¹, 7.3 km/s, 1.4 ps, 2.6%; branch 2 at q = (0, 1/7, 1/5), ×4, 54 cm⁻¹, 4.3 km/s, 3.7 ps, 2.4%; branch 3 at q = (0, 0, 1/5), ×2, 65 cm⁻¹, 6.6 km/s, 2.3 ps, 2.1%; branch 2 at q = (1/5, 0, 0), ×2, 41 cm⁻¹, 4.5 km/s, 4.9 ps, 2.1%. The modes nearest Γ also stand for the longer waves that the mesh misses, so their shares, and those of the lowest frequencies, depend on the mesh. The four-phonon rates are sampled at random, so the lifetime and share of a mode that is scattered mostly that way can be far off.", "It would be 20% higher without four-phonon scattering, 1% higher with one isotope of each element, and the same by relaxation times. Tunnelling between modes gives 41% of it, or 0.91 W/(m K), which is left out of the shares of the heat above. Our own correction for the longest sound waves, which phono3py's mesh samples poorly, gives 9% of the conductivity. In grains of 100 nm, whose walls scatter every phonon, it is 2.11 W/(m K), or 95% as much. That includes 0.91 W/(m K) of tunnelling, which was calculated again with the walls' scattering added to the modes' widths. Of the heat in those grains, tunnelling aside, half is carried below 99 cm⁻¹ and nine tenths below 802, and the lowest three branches carry 56%. With tunnelling, the conductivity within such a grain is 2.01 W/(m K) along a, 2.47 along b and 1.83 along c. Tunnelling isn't calculated again for the mean values without four-phonon scattering and with one isotope of each element, but is held at 0.91 W/(m K).", "By the fitted force constants, the lowest optical mode at Γ is 101 cm⁻¹, with 88% of its kinetic energy on O (44% on O1 and 34% on O4) and 11% on P; and the lowest mode of the waves that double the cell, at q = (1/2, 0, 0), is 81 cm⁻¹, moving the atoms mostly along b, with 52% of its kinetic energy on O (20% on O4 and 15% on O1), 25% on Ti and 20% on P. A mode can be low because its atoms are heavy, so these shares needn't show which atom is held most loosely.", "At 600 K its phonons are strongly damped. Heat then also shifts their frequencies, which is left out, and can change the value by a third or more.", "A separate calculation of its harmonic spectrum, by frozen waves, found no imaginary mode at its own wavevectors."]}, "run_times": {"this_property": ["Drawing of randomly displaced supercells: 3 s on 4 vCPUs (Intel Xeon).", "r²SCAN single point, 50 runs: from 11 s (96 atoms, 4 k-points) to 54 s (160 atoms, 2×2×2 k-mesh) on 16 vCPUs (AMD EPYC), summing to 17 min.", "r²SCAN DFPT permittivity and Born charges with their ground state (32 atoms, 36 k-points, further k-points of its own for the field's response): 19 s on 16 vCPUs (AMD EPYC).", "phono3py and FourPhonon, phonon Boltzmann transport with three-phonon scattering and randomly sampled four-phonon processes, after a fit of force constants to given forces (32 atoms, 175 three-phonon q-points): 9.9 min on 16 vCPUs (AMD EPYC).", "Together these used 7.1 vCPU-hours."]}}